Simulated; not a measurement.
{"property": "XPS core-level shifts at a defect", "host": "zinc-blende GaP", "formula": "GaP", "space_group": "F-43m", "defect": "Te on a site of P next to a vacancy of P", "symbol": "Te_P–v_P(+2)", "charge": 2, "series": ["Core-level shifts of Te in zinc-blende GaP", "Core-level shifts of the host's atoms around a guest on a site of P next to a vacancy of P in zinc-blende GaP"], "method": "Every value is calculated by DFT, and not measured, in the plane-wave PAW program VASP 6.6.1. The cell has 216 sites, on a lattice from r²SCAN in our DFT code, with one mean-value k-point, a cutoff of 410 eV, a finer grid for the density than usual and the PAW files Ga_GW, P_GW and Te_GW. The Ga that gets a hole has Ga_d_GW instead, whose d shell is in the valence, both with the hole and without, but not in the relaxation or the table of atoms. The start is the lowest state of this charge in an earlier search of many sites, shapes and spins, in r²SCAN and HSE06. Its relaxation is in the meta-GGA r²SCAN, as a closed shell. That state's bonds, charges and core levels are used to choose at most three atoms, within 5.5 Å of the defect. On that structure, r²SCAN, the screened hybrid HSE06 and the GGA PBEsol give each one's binding energy as the difference of two total energies (ΔSCF), without and with a whole core hole. Its electron leaves the cell, the valence electrons relax, and the atoms and the other core electrons are held. The hole has no spin, and there is no spin–orbit coupling. Such an energy holds a constant of the PAW file, so only its shift is given, from a reference in the same supercell. Our own code aligns each cell with the perfect one by its far atoms' core levels, and takes out the potential of a charged defect's images, as Kumagai and Oba's point charges (Phys. Rev. B 89, 195205) in the crystal's calculated static permittivity. Bader charges are from critic2, with the smooth valence density summed in the whole density's basins, so they can differ from all-electron ones. The warm-ups start from neutral atoms' density, which in a charged cell draws a harmless warning from VASP's mixer (BRMIX).", "definitions": "A positive shift is to a higher binding energy. It's that between two peaks of one sample, with one Fermi level, in the limit of few defects. A defect that moves the Fermi level also moves all the peaks together, which isn't counted. A charged defect's own potential is counted, with no screening by free carriers or by a nearby defect of the other sign. The initial-state part is from the Kohn–Sham core level in the ground state, and the screening part is the rest, which is negative where the electrons screen the hole better than at the reference. The final state is the one that an SCF with a closed shell reached, and there are no satellites, widths or intensities. Few atoms lie beside a dilute defect, so a shift doesn't show that its peak could be seen. A small v is a vacancy.", "lab_check": "This method missed its lab check, whose mark was a mean miss of 25%. On 36 shifts of a host's atom with one or two known bonds changed, r²SCAN's mean miss was 0.63 eV, or 56% of the measured shifts' mean size (59% in HSE06 and 52% in PBEsol). Of the 34 that were measured at 0.3 eV or more, it gave 33 the right sign and 1 almost no shift, but it gave the smaller shift of Si–H in silicon the wrong sign. All are lines of O, C, Si, Ge or As, so no metal's line was checked, and none was measured at a lone defect in a bulk crystal. They are of the same bond at a surface, at an interface or in a film, where its strain, screening and charge differ. Our shift was too large in 13 of the 14 where our defect was charged (mostly O–H), and too small in 15 of the 22 where it was neutral. On 6 shifts between two forms of a guest, mostly in heavily doped or implanted samples, r²SCAN's mean miss was 2.55 eV (89%), with every sign right. Most of that miss is from two shifts in SiO₂ between forms of opposite charge, which it made about 2.5 times too large.", "known_error": "In our tests in r²SCAN, a cell about twice as large moved 35 shifts at 16 charged defects by a mean 0.02 eV (1.5% of their mean size) and at most 0.08, and 12 shifts at 6 neutral ones by a mean 0.04 eV (6%) and at most 0.15, at a deep defect in silicon. A cutoff of 600 eV with harder PAW files for the light elements moved 20 shifts by a mean 0.01 eV (0.7%). Like atoms' core levels in the perfect cells differ by up to 0.04 eV, and mostly by under 0.01, so a shift of under 0.1 eV means little. Searching 61 defects again, with three times the random moves, found a lower state at 7 of their 183 stable charges (4%).", "notes": ["With one k-point, atoms that should be alike beside a deep defect in silicon can differ in their places and shifts, and the most shifted of them is the one given. This host has shown the same error.", "In our tests on a few gas molecules, the frozen core of this PAW file for P made P 2p shifts about 8% larger than all-electron ΔSCF's in PySCF."], "lines": [{"line": "Te 3d", "atom": "Te1", "which": "the defect's own Te", "neighbours_in_r²SCAN": "4 Ga at 2.63 to 2.82 Å", "Bader_charge_in_r²SCAN_e": -0.47, "against": "the line of Te_P(+1) in the same crystal", "shift_eV": {"r²SCAN": 0.12, "HSE06": 0.12, "PBEsol": 0.12}, "agreement_between_methods": "The three methods agree on the sign. They span 0.00 eV, or 0% of their mean size.", "parts_in_r²SCAN_eV": {"initial_state": 0.21, "screening": -0.09}, "alignment_and_images_included_in_r²SCAN_eV": 0.14, "reference_sites_in_r²SCAN": [{"neighbours": "4 Ga at 2.64 Å", "Bader_charge_e": -0.48}]}, {"line": "Ga 2p", "atom": "Ga2", "which": "the Ga whose bonds the defect changes most, or one of several such, which is on or near a site of its own, 1.8 Å from the nearest part of the defect", "neighbours_in_r²SCAN": "2 P at 2.41 Å, 1 Ga at 2.80 Å and 1 Te at 2.82 Å", "Bader_charge_in_r²SCAN_e": 0.43, "against": "the line of Ga in the perfect crystal", "shift_eV": {"r²SCAN": 0.51, "HSE06": 0.57, "PBEsol": 0.48}, "agreement_between_methods": "The three methods agree on the sign. They span 0.09 eV, or 17% of their mean size.", "parts_in_r²SCAN_eV": {"initial_state": 0.61, "screening": -0.1}, "alignment_and_images_included_in_r²SCAN_eV": 0.4, "reference_sites_in_r²SCAN": [{"neighbours": "4 P at 2.36 Å", "Bader_charge_e": 0.8}]}, {"line": "P 2p", "atom": "P12", "which": "of the P at and around the defect, the one with the largest initial-state shift, which is on or near a site of its own, 3.8 Å from the nearest part of the defect", "neighbours_in_r²SCAN": "4 Ga at 2.31 to 2.39 Å", "Bader_charge_in_r²SCAN_e": -0.78, "against": "the line of P in the perfect crystal", "shift_eV": {"r²SCAN": 0.76, "HSE06": 0.78, "PBEsol": 0.71}, "agreement_between_methods": "The three methods agree on the sign. They span 0.07 eV, or 9% of their mean size.", "parts_in_r²SCAN_eV": {"initial_state": 0.79, "screening": -0.03}, "alignment_and_images_included_in_r²SCAN_eV": 0.39, "reference_sites_in_r²SCAN": [{"neighbours": "4 Ga at 2.36 Å", "Bader_charge_e": -0.8}]}], "structure_in_r²SCAN": {"shape": "One Te lies on a 4-fold site of P, with 4 Ga at 2.63 to 2.82 Å. A 4-fold site of P is empty, 3.60 Å from the Te. Of the host's other atoms, these have drawn together: Ga–Ga from 3.86 to 2.80 Å.", "largest_force_eV_per_Å": 0.03, "triplet_above_the_closed_shell_at_this_structure_and_k_point_eV": 1.48, "references": {"Te_P(+1)": "One Te lies on a 4-fold site of P, with 4 Ga at 2.64 Å."}, "primitive_cell_Å": ["2.7260 -2.7260 0.0000", "-2.7260 0.0000 -2.7260", "2.7260 2.7260 0.0000"], "supercell_matrix": [[-3, -6, -3], [-3, 0, 3], [-3, 0, -3]], "nearest_image_Å": 16.4}, "run_times": ["r²SCAN relaxation in VASP, with core levels and a triplet's single point, 2 runs (215 to 216 atoms): 816 to 1,129 s each on 16 vCPUs (AMD EPYC).", "r²SCAN relaxation of the perfect cell in VASP, with core levels (216 atoms): 505 s on 16 vCPUs (AMD EPYC).", "r²SCAN single point in VASP, and its Bader charges in critic2, 3 runs (215 to 216 atoms): 823 to 1,243 s each on 16 vCPUs (AMD EPYC, Intel Xeon).", "r²SCAN single points without a core hole and with each, in VASP, from a semilocal warm-up, 5 runs (215 to 216 atoms): 662 to 966 s each on 16 vCPUs (AMD EPYC, Intel Xeon).", "HSE06 single point without a core hole, in VASP, from a semilocal warm-up, 5 runs (215 to 216 atoms): 1,633 to 2,144 s each on 16 vCPUs (AMD EPYC, Intel Xeon).", "HSE06 single point with a core hole, in VASP, from a semilocal warm-up, 6 runs (215 to 216 atoms): 1,122 to 2,580 s each on 16 vCPUs (AMD EPYC, Intel Xeon).", "PBEsol single points without a core hole and with each, in VASP, from a semilocal warm-up, 5 runs (215 to 216 atoms): 366 to 810 s each on 16 vCPUs (AMD EPYC, Intel Xeon).", "PBEsol single point without a core hole, in VASP, from a semilocal warm-up (216 atoms): 176 s on 16 vCPUs (Intel Xeon)."]}